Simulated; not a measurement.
{"formula": "C16H20MnN6O8", "space_group": "P-1", "property": "refractive index and optical absorption", "method": {"name": "r²SCAN+rVV10 by independent particles, moved to HSE06's gap, without excitons, local fields, phonons or spin–orbit coupling", "program": "dft", "known_error": "We have no test on magnets, and in our tests on 54 other crystals with direct gaps over 1.2 eV, it missed the refractive index measured below the gap by 3% on average."}, "notes": ["The onsets share the error of HSE06's gap. In our tests on eight chalcogenides of divalent manganese, HSE06 missed the measured gap by 0.3 eV on average, and was about 1 eV too narrow in the one oxide.", "Coordinates of k are in the reciprocal axes of the conventional cell.", "The remaining notes are on the crystal's structure and ground state.", "Without a U, the gap in r²SCAN+rVV10 of a compound with moments on an open d shell can be several times too narrow.", "r²SCAN+rVV10 can choose the wrong magnetic order, or give one to a crystal that really has none."], "caution": "Some of these results are doubtful; see the notes after them.", "structure": {"cell": {"a": 7.42, "b": 7.49, "c": 8.773, "alpha": 84.75, "beta": 72.37, "gamma": 69.05}, "sites": [["Mn", "1a", 0, 0, 0], ["C", "2i", 0.0583, 0.2444, 0.4384], ["C", "2i", 0.109, 0.6522, 0.4438], ["C", "2i", 0.1371, 0.7105, 0.2842], ["C", "2i", 0.1518, 0.0234, 0.6408], ["C", "2i", 0.1932, 0.0773, 0.481], ["C", "2i", 0.2801, 0.8415, 0.6867], ["C", "2i", 0.3109, 0.5935, 0.155], ["C", "2i", 0.3698, 0.954, 0.3663], ["O", "2i", 0.1774, 0.4522, 0.7981], ["O", "2i", 0.2245, 0.1343, 0.0013], ["O", "2i", 0.2313, 0.7881, 0.8331], ["O", "2i", 0.4224, 0.9915, 0.2197], ["N", "2i", 0.0085, 0.871, 0.2435], ["N", "2i", 0.4393, 0.7311, 0.5794], ["N", "2i", 0.477, 0.7929, 0.4257], ["H", "2i", 0.0836, 0.291, 0.3154], ["H", "2i", 0.1687, 0.3756, 0.8939], ["H", "2i", 0.2009, 0.5657, 0.823], ["H", "2i", 0.2217, 0.5252, 0.471], ["H", "2i", 0.2746, 0.0989, 0.0959], ["H", "2i", 0.2583, 0.5124, 0.0911], ["H", "2i", 0.3747, 0.6842, 0.0675], ["H", "2i", 0.3505, 0.0882, 0.9115], ["H", "2i", 0.3983, 0.3018, 0.6535], ["H", "2i", 0.426, 0.4915, 0.2035]], "relaxed_in": "r²SCAN+rVV10", "starting_structure": "a measured one from the Crystallography Open Database"}, "values": {"refractive_index_at_long_wavelengths": 1.78, "electronic_permittivity": 3.16, "refractive_index_at_589_nm": 1.82, "refractive_index_at_589_nm_by_polarisation": {"at 32° from a": 1.53, "at 52° from b": 1.93, "at 44° from c": 1.99}, "birefringence_at_long_wavelengths": 0.408, "birefringence_at_589_nm": 0.457, "abbe_number": 22, "onset_of_direct_absorption_at_1_per_μm_eV": 3.78, "onset_above_band_gap_eV": 0.97, "onset_of_direct_absorption_at_10_per_μm_eV": 4.14, "direct_absorption_at_589_nm_per_μm": 0, "efficiency_of_an_ideal_solar_cell_0.5_μm_thick_by_direct_absorption_percent": 0.9}, "ground_state": {"method": "r²SCAN+rVV10", "program": "dft", "energy_above_hull_meV_per_atom": 173, "magnetic_order": "ferromagnetic", "kind_of_order_is_decided_in_this_method": false}, "notes_on_the_results": {"notes": ["Every transition is moved up by 1.63 eV, which makes the least direct gap 2.84 eV, as in HSE06. The band gap in HSE06 is 2.81 eV, and without a phonon or the flip of a spin nothing is absorbed between the two.", "The transition across r²SCAN+rVV10's least direct gap, at the zone-boundary point k = (0.5, 0, 0), is forbidden or nearly so: its Kane energy 2|p|²/m is under 0.01 eV. The first transition at that point whose mean Kane energy is 1 eV or more lies 2.85 eV higher.", "Direct absorption that is under 1 per μm, but can still matter in a thick piece, begins at the least direct gap of 2.84 eV.", "Some polarisation reaches 1 per μm at 3.76 eV, and at 4.36 eV all of them do, a spread of 0.60 eV. The first polarisation lies at 26° from c and the last at 26° from b, 83° apart.", "Up to 10 eV, the mean ε₂, smoothed by 0.1 eV, has peaks of 1.8 at 4.6 eV, 3.5 at 5.9 eV, 3.9 at 6.9 eV and 0.93 at 8.5 eV.", "Sunlight (AM1.5G) offers 3.0 mA/cm² above the band gap of 2.81 eV, of which a film 500 nm thick on a mirror, with no reflection at its front, absorbs 0.4. With only the radiative loss of a perfect absorber with that gap, a film's efficiency would be 0.9%. That is as uncertain as the absorption near the edge.", "The shift exceeds the gap that it corrects, so the strength of the absorption near the edge is uncertain. Where that absorption is strong, the index is uncertain too, even at long wavelengths. In a magnet one shift for all transitions is crude, and those within an ion's own shell, which colour many such crystals, are missing.", "The remaining notes are on the crystal's structure and ground state.", "Its volume ends 7% smaller than in the measured structure from which it began. The calculation leaves out thermal and zero-point expansion.", "The magnetic order is undecided, since the lowest states are too close to rank with confidence. The spins lie 7.4 Å or more apart and hardly couple, so they would be paramagnetic at all but the lowest temperatures."]}, "run_times": {"this_property": ["HSE06 single point with band energies (51 atoms, 18 k-points, bands at 7 k-points, spin-polarised): 62 s on 16 vCPUs (AMD EPYC).", "r²SCAN+rVV10 single point with independent-particle optics (51 atoms, 96 k-points, 209 bands, k·p interpolation between the k-points, spin-polarised): 85 s on 16 vCPUs (AMD EPYC).", "r²SCAN+rVV10 single point with independent-particle optics (51 atoms, 96 k-points, 1 k-point for the optics, 65 empty bands, spin-polarised): 1.9 min on 16 vCPUs (AMD EPYC).", "Together these used 69 vCPU-minutes."]}}